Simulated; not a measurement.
{"formula": "PtSnTe", "space_group": "P2_13", "property": "refractive index and optical absorption", "method": {"name": "r²SCAN by independent particles, moved to HSE06's gap, without excitons, local fields, phonons or spin–orbit coupling", "program": "dft", "known_error": "In our tests on 54 crystals with direct gaps over 1.2 eV, it missed the refractive index measured below the gap by 3% on average, while Abbe numbers were about a quarter too high, and absorption near the edge was often only half the measured."}, "notes": ["If p, d or f levels of Pt and Te form a band edge, spin–orbit coupling mixes them, which can brighten a weak or forbidden transition, though not one that parity forbids.", "The onsets share the error of HSE06's gap. In our tests on nine compounds of Pd, Pt or Ir without moments, none an oxide, fluoride or chloride, HSE06 missed the measured gap by 0.3 eV on average, either way.", "Coordinates of k are in the reciprocal axes of the conventional cell."], "caution": "Some of these results are doubtful; see the notes after them.", "structure": {"cell": {"a": 6.544}, "sites": [["Pt", "4a", 0.2533, 0.2533, 0.2533], ["Sn", "4a", 0.8761, 0.8761, 0.8761], ["Te", "4a", 0.6231, 0.6231, 0.6231]], "relaxed_in": "r²SCAN", "starting_structure": "a calculated one from the Materials Project"}, "values": {"refractive_index_at_long_wavelengths": 5.24, "electronic_permittivity": 27.4, "refractive_index_at_589_nm": 5.59, "abbe_number": null, "onset_of_direct_absorption_at_1_per_μm_eV": 0.53, "onset_above_band_gap_eV": 0.28, "onset_of_direct_absorption_at_10_per_μm_eV": 1.1, "direct_absorption_at_589_nm_per_μm": 51, "efficiency_of_an_ideal_solar_cell_0.5_μm_thick_by_direct_absorption_percent": 2.9}, "ground_state": {"method": "r²SCAN", "program": "dft", "energy_above_hull_meV_per_atom": 14, "magnetic_order": "none"}, "notes_on_the_results": {"notes": ["Every transition is moved up by 0.09 eV, which makes the least direct gap 0.53 eV, as in HSE06. The band gap in HSE06 is 0.25 eV, and without phonons nothing is absorbed between the two.", "The transition across r²SCAN's least direct gap, at a point near k = (0.13, 0, 0), is weak: its Kane energy 2|p|²/m is 0.31 eV, as a mean over polarisations. The first transition at that point whose mean Kane energy is 1 eV or more lies 1.72 eV higher.", "Up to 8 eV, the mean ε₂, smoothed by 0.1 eV, has a peak of 31 at 2.3 eV.", "Light of 589 nm lies above the direct gap, so the index there is the real part of a complex one, which we haven't tested and which can change fast with the wavelength. The index doesn't rise from 656 nm to 486, where it is 5.14 and 4.36, so it has no Abbe number.", "Sunlight (AM1.5G) offers 69.0 mA/cm² above the band gap of 0.25 eV, of which a film 500 nm thick on a mirror, with no reflection at its front, absorbs 65.5 by direct transitions. With only the radiative loss of a perfect absorber with that gap, a film's efficiency would be 2.9%.", "The remaining notes are on the crystal's structure and ground state.", "The crystal lies 14 meV per atom above another structure of this formula, one built by analogy in space group Pbca.", "Without spin–orbit coupling, a narrow gap in r²SCAN of a compound of Sb, Te, Hg or Tl can be too wide as well as too narrow."]}, "run_times": {"this_property": ["HSE06 single point with band energies, 3 runs (12 atoms, 54 k-points): from 34 s (bands at 6 k-points) to 63 s (bands at 5 k-points) on 16 vCPUs (AMD EPYC), summing to 2.4 min.", "HSE06 single point (12 atoms, 54 k-points): 41 s on 16 vCPUs (Intel Xeon Platinum 8375C).", "r²SCAN single point with independent-particle optics (12 atoms, 108 k-points, 169 bands, k·p interpolation between the k-points): 90 s on 4 vCPUs (AMD EPYC).", "r²SCAN single point with independent-particle optics (12 atoms, 108 k-points, 1 k-point for the optics, 36 empty bands): 28 s on 4 vCPUs (AMD EPYC).", "Together these used 57 vCPU-minutes."]}}